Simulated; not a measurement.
{"formula": "NiS", "space_group": "P6_3/mmc", "property": "relaxed structure and ground state", "method": {"name": "B3LYP", "program": "dft", "in_general": "The crystal is relaxed with density functional theory in a plane-wave PAW code, using B3LYP, a hybrid functional that was fitted to molecules, with a fifth of exact exchange, with spin. DFT starts from a learned potential's guess (PET-MAD or PET-OMat) where that lies near the starting structure, and from the starting structure too where the guess goes far. A few collinear magnetic orders are tried wherever a moment survives, and the relaxation keeps the starting symmetry unless such an order lowers it. All this is at 0 K, for perfectly ordered crystals, without zero-point energy, spin–orbit coupling, a Hubbard U or long-range dispersion forces. Here r²SCAN relaxes each crystal first and searches its magnetic orders. B3LYP then relaxes it again on a coarser k-mesh, and its energy is corrected to the usual mesh by the change that r²SCAN shows between the two. In HSE06, where we tested it, that leaves an error of about 2 meV per atom in an insulator, and up to 20 in a metal. Where both functionals give a crystal no moments and a gap of over 0.15 eV, and r²SCAN shows that the coarser mesh displaces its structure, that is corrected in the same way.", "caveats": ["Elemental Ni's magnetic order and energy are in doubt, since its d orbitals have several states. In our tests in HSE06, a ferromagnet of lower symmetry lay 0.05 eV per atom below the cubic one that was compared."]}, "notes": ["Elemental Ni's magnetic order and energy are in doubt, since its d orbitals have several states. In our tests in HSE06, a ferromagnet of lower symmetry lay 0.05 eV per atom below the cubic one that was compared."], "caution": "Some of these results are doubtful; see the notes after them.", "values": {"volume_Å3_per_atom": 15.24, "density_g_per_cm3": 4.95, "formation_energy_eV_per_atom": -0.648, "band_gap_eV": 2.17, "least_direct_gap_eV": 2.52, "magnetic_order": "antiferromagnetic", "net_spin_moment_μB_per_formula_unit": 0.0, "largest_atomic_spin_moment_μB": 1.42}, "structure": {"cell": {"a": 3.54, "c": 5.615}, "sites": [["Ni", "2a", 0, 0, 0], ["S", "2c", "1/3", "2/3", 0.25]], "relaxed_in": "B3LYP", "starting_structure": "a measured one from the Crystallography Open Database", "before_relaxation": {"space_group": "P6_3/mmc", "cell": {"a": 3.439, "c": 5.351}, "sites": [["Ni", "2a", 0, 0, 0], ["S", "2c", "1/3", "2/3", 0.25]]}}, "measured": ["Measured at 300 K: a = 3.439 Å and c = 5.351 Å (Trahan et al., Physical Review B, 1970; COD 9009240). The relaxed volume is 11.2% larger."], "notes_on_the_results": {"notes": ["Relaxed NiS: space group P6_3/mmc, 4 atoms in the primitive cell, 15.24 Å³ per atom, 4.95 g/cm³", "Neighbours: Ni has 6 S at 2.48 Å and 2 Ni at 2.81 Å [NiS₆ octahedron]. S has 6 Ni at 2.48 Å.", "Formation energy: −0.648 eV per atom, from ferromagnetic fcc Ni (space group Fm-3m) and orthorhombic S₈ (space group Fddd).", "Magnetism: antiferromagnetic, with no net moment. Spins are opposed in all of the Ni–Ni pairs at 2.81 Å and in none at 3.54 Å. The spins form alternating (001) layers, 2.8 Å apart. The moments within atomic spheres, whose radii are about 0.4 of each atom's shortest bond and so grow with it, are Ni ±1.42 μB. r²SCAN searched the magnetic orders from 13 collinear starts, and its best with opposed spins was then relaxed in B3LYP, as were parallel spins. In B3LYP it lies 229 meV per Ni below them. In r²SCAN itself, the best order with opposed spins lies 272 meV per Ni below parallel spins.", "r²SCAN had relaxed the crystal to 14.04 Å³ per atom.", "In our tests HSE06 gave gaps of over 1 eV to several magnetic chalcogenides of V to Ni that may really be metals. So this one's gap may be false too, and its energy and structure are less sure than usual.", "Band gap (B3LYP): 2.17 eV, indirect, from A to a point near k = (0.25, 0, 0.4). The least direct gap is 2.52 eV, at a point near k = (0.2, 0, 0.43). On this structure r²SCAN's gap is 0.81 eV, and its least direct gap is 1.10 eV. Here k is in the reciprocal axes of the conventional cell."], "on_the_method": {"caveats": ["In our tests HSE06 gave gaps of over 1 eV to several magnetic chalcogenides of V to Ni that may really be metals. So this one's gap may be false too, and its energy and structure are less sure than usual."]}}, "run_times": {"this_calculation": ["r²SCAN single point, 22 runs: from 4 s (4 atoms, 700 k-points, light settings) to 15 s (4 atoms, 4,332 k-points, spin-polarised) on 4 vCPUs (AMD EPYC), summing to 2.8 min.", "r²SCAN relaxation, 2 runs (4 atoms, spin-polarised, 6 steps): 12 s (486 k-points) and 16 s (968 k-points) on 4 vCPUs (AMD EPYC).", "r²SCAN relaxation, 2 runs (spin-polarised): 10 s (8 atoms, 360 k-points, 6 steps) and 13 s (4 atoms, 4,693 k-points, 4 steps) on 16 vCPUs.", "B3LYP single point, 3 runs (4 atoms, spin-polarised): from 7 s (144 k-points) to 28 s (245 k-points) on 16 vCPUs, summing to 50 s.", "PBEsol+U single point, 4 runs (4 atoms, 75 k-points, spin-polarised): 4 to 8 s each on 4 vCPUs (AMD EPYC), summing to 28 s.", "B3LYP single point, 2 runs (4 atoms, 245 k-points, spin-polarised): 24 to 65 s each on 16 vCPUs.", "PBEsol+U single point, 3 runs (4 atoms, 75 k-points, spin-polarised): 2 to 12 s each on 4 vCPUs (AMD EPYC), summing to 16 s.", "PBEsol+U search for the lowest filling of the orbitals (4 atoms, 75 k-points, spin-polarised, light settings): 38 s on 4 vCPUs (AMD EPYC).", "B3LYP relaxation, 2 runs (4 atoms, 245 k-points, spin-polarised, 6 steps): 30 to 70 s each on 16 vCPUs.", "r²SCAN single point with band energies, 2 runs (4 atoms, 847 k-points, spin-polarised): 10 s (bands at 105 k-points) and 13 s (bands at 257 k-points) on 4 vCPUs (AMD EPYC).", "B3LYP single point with band energies (4 atoms, 144 k-points, bands at 6 k-points, spin-polarised): 13 s on 16 vCPUs (AMD EPYC).", "Together these used 93 vCPU-minutes."]}}